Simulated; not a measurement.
{"formula": "Sr6Sb2AsP", "space_group": "P2_1/c", "property": "dielectric response", "method": {"name": "r²SCAN perturbation theory for the field, and r²SCAN+rVV10 finite displacements for the vibrations, at 0 K", "program": "dft", "known_error": "In our tests against measurements, in r²SCAN, electronic permittivities of main-group and closed-shell compounds were typically 4% too high (65 crystals), and static ones under 20 were 4% off (85, mostly measured at room temperature)."}, "notes": ["In our tests on crystals that have gaps under 1.5 eV and no Pb or Bi, the electronic permittivity was up to 40% off.", "The indices and the reflectance, at normal incidence, hold well below the gap and above the vibrations, and the polarisability is by Clausius and Mossotti's relation. A single permittivity is a mean over directions, and the single index and the reflectance follow from the mean electronic permittivity. The principal indices are listed lowest first, and the birefringence is their spread.", "Tensors have x along a and y in the plane of a and b, and a Born tensor is that of the atom at its site's listed position, with a row for each direction of the field. An element's sites are numbered in the structure's order.", "The listed frequencies are harmonic, at Γ and transverse, with each degenerate set given once. Stability away from Γ wasn't calculated.", "The values leave out spin–orbit coupling.", "The remaining notes are on the crystal's structure and ground state.", "The gap in r²SCAN+rVV10 is typically 20 to 30% too narrow, by our tests."], "caution": "Some of these results are doubtful; see the notes after them.", "values": {"static_permittivity": 18.1, "electronic_permittivity": 7.19, "ionic_permittivity": 10.9, "refractive_index": 2.68, "principal_refractive_indices": [2.652, 2.672, 2.717], "birefringence": 0.064, "reflectance_below_the_gap": 0.209, "electronic_polarisability_Å3_per_formula_unit": 59.1, "static_permittivity_tensor": [[14.6, 0, 0], [0, 15.0, 0], [0, 0, 24.7]], "electronic_permittivity_tensor": [[7.04, 0, -0.01], [0, 7.38, 0], [-0.01, 0, 7.14]], "born_charges_e": [{"site": "Sr1", "mean": 2.13, "tensor": [[2.09, -0.03, -0.34], [-0.09, 2.27, -0.07], [-0.4, 0.02, 2.03]]}, {"site": "Sr2", "mean": 2.14, "tensor": [[2.1, 0.04, 0.34], [0.09, 2.27, -0.08], [0.4, 0.01, 2.03]]}, {"site": "Sr3", "mean": 2.03, "tensor": [[1.96, -0.32, 0.02], [-0.35, 1.94, 0], [0.01, 0.01, 2.18]]}, {"site": "Sb", "mean": -3.04, "tensor": [[-2.97, -0.13, 0], [0.12, -3.14, -0.01], [-0.01, -0.01, -3.0]]}, {"site": "As", "mean": -3.18, "tensor": [[-3.11, -0.15, 0.29], [0.24, -3.27, -0.14], [-0.18, -0.24, -3.16]]}, {"site": "P", "mean": -3.33, "tensor": [[-3.26, -0.16, -0.32], [0.23, -3.41, 0.19], [0.19, 0.27, -3.33]]}], "infrared_active_frequencies_cm-1": [26, 40, 53, 58, 61, 65, 73, 75, 75, 79, 82, 89, 94, 95, 105, 111, 113, 121, 124, 130, 130, 159, 163, 169, 170, 178, 183, 222, 226, 240, 240, 253, 260], "permittivity_that_each_adds": [0.0, 4.22, 0.88, 0.01, 0.01, 1.22, 0.02, 0.02, 0.57, 0.14, 0.09, 0.08, 0.04, 0.0, 0.25, 0.01, 0.47, 0.09, 0.07, 0.36, 0.66, 0.08, 0.19, 0.2, 0.02, 0.11, 0.04, 0.15, 0.28, 0.03, 0.33, 0.2, 0.08], "other_optical_frequencies_cm-1": [41, 51, 52, 57, 61, 65, 76, 79, 81, 93, 95, 105, 109, 116, 120, 127, 127, 130, 132, 135, 138, 155, 165, 168], "highest_polar_longitudinal_frequency_cm-1": 268}, "structure": {"cell": {"a": 7.85, "b": 8.362, "c": 13.678, "beta": 125}, "sites": [["Sr", "4e", 0.1308, 0.1908, 0.4391], ["Sr", "4e", 0.2513, 0.6953, 0.4381], ["Sr", "4e", 0.3758, 0.0548, 0.2524], ["Sb", "4e", 0.227, 0.074, 0.7498], ["As", "2a", 0, 0, 0], ["P", "2d", 0.5, 0, 0.5]], "relaxed_in": "r²SCAN+rVV10", "starting_structure": "a calculated one from the Alexandria database"}, "ground_state": {"method": "r²SCAN+rVV10", "program": "dft", "energy_above_hull_meV_per_atom": 10, "magnetic_order": "none"}, "notes_on_the_results": {"notes": ["The least direct gap is only 1.36 eV in r²SCAN+rVV10, whose gaps are usually too narrow, so the electronic permittivity and the figures that grow with it may be too large. In our tests r²SCAN's ε∞ was 7% above measurement in GaAs, but 29% in Cu₂O, whose band edge has d states.", "Of the 10.9 that the ions add to the mean permittivity, 4.22 comes from the vibration at 40 cm⁻¹ (kinetic energy 75% Sr and 20% Sb), 1.22 from that at 65 cm⁻¹ (86% Sr and 13% Sb) and 0.88 from that at 53 cm⁻¹ (55% Sr and 35% Sb). The polar vibrations' mean frequency, weighted by what each adds and taken over inverse squares, is 55 cm⁻¹.", "The lowest optical vibration's kinetic energy is 70% Sr and 27% Sb, and the highest one's 89% P and 10% Sr.", "The structure's symmetry forbids piezoelectricity."]}, "run_times": {"this_property": ["r²SCAN+rVV10 finite-difference Γ-point phonons with their ground state (20 atoms, 36 k-points): 8.8 min on 16 vCPUs (Intel Xeon).", "r²SCAN DFPT permittivity and Born charges with their ground state (20 atoms, 36 k-points, further k-points of its own for the field's response): 2.6 min on 16 vCPUs (Intel Xeon).", "Together these used 3.0 vCPU-hours."]}}